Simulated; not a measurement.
{"formula": "ScRu3Ga4", "space_group": "Pmma", "property": "plasma frequency and Fermi velocity", "method": {"name": "r²SCAN", "program": "The DFT code and BoltzTraP2 26.3.1", "known_error": "In our tests on 28 metals, its plasma frequencies missed the measured ones by 13% in the median and were mostly too high, most of all in the magnets Fe and FeSn, at 1.7 and 2.6 times the measured."}, "notes": ["BoltzTraP2 interpolated the bands from 400 irreducible k-points. The sums over the Fermi surface are at 300 K, without spin–orbit coupling. The plasma frequency is Drude's, unscreened. All electrons are taken to have one mean free path λ, which isn't calculated. Correlations that make electrons heavier are left out."], "values": {"plasma_frequency_eV": 4.05, "rms_fermi_velocity_1e5_m_per_s": 4.83, "resistivity_times_mean_free_path_1e-16_ohm_m2": 15.2, "lowest_plasma_frequency_eV": 3.39, "highest_plasma_frequency_eV": 4.35, "resistivity_times_mean_free_path_along_best_axis_1e-16_ohm_m2": 13.3, "resistivity_times_mean_free_path_along_worst_axis_1e-16_ohm_m2": 19.4}, "structure": {"cell": {"a": 8.606, "b": 6.25, "c": 4.334}, "sites": [["Sc", "2a", 0, 0, 0], ["Ru", "2b", 0, 0.5, 0], ["Ru", "2e", 0.25, 0, 0.459], ["Ru", "2f", 0.25, 0.5, 0.504], ["Ga", "4h", 0, 0.275, 0.5], ["Ga", "4k", 0.25, 0.2765, 0.9982]], "relaxed_in": "r²SCAN", "starting_structure": "a calculated one from the Alexandria database"}, "ground_state": {"method": "r²SCAN", "program": "dft", "energy_above_hull_meV_per_atom": 87, "magnetic_order": "none"}, "notes_on_the_results": {"notes": ["The plasma frequency is 4.35 eV along c, 4.32 along a and 3.39 along b, with a root mean square of 4.05. On their own k-mesh, these sums have 0.39 states per eV and atom at the Fermi level.", "The resistivity times λ is 13.3 × 10⁻¹⁶ Ω m² along c, 14.2 along a and 19.4 along b, with a harmonic mean of 15.2."]}, "run_times": {"this_property": ["r²SCAN single point with band energies, 5 runs (16 atoms, 200 k-points): from 10 s (bands at 69 k-points) to 37 s (bands at 320 k-points) on 16 vCPUs, summing to 1.9 min.", "BoltzTraP2, band interpolation and Boltzmann transport, 3 runs (16 atoms, 10 bands): from 3 s (69 irreducible k-points) to 3 s (400 irreducible k-points) on 4 vCPUs (AMD EPYC), summing to 9 s.", "Together these used 30 vCPU-minutes."]}}